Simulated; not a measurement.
{"formula": "FeSi", "space_group": "P2_13", "property": "the optical frequencies, with the atoms that move in each", "method": {"name": "lattice dynamics at Γ, starting from the crystal as relaxed in revPBE", "program": "our DFT code", "run_in": "revPBE", "as_run": ["Our DFT code calculated the vibrations at Γ by perturbation theory in revPBE, for the relaxed crystal."], "in_general": "The harmonic frequencies at the zone centre of the primitive cell are calculated in the ground state's own method and magnetic order, for a metal or an insulator. They leave out the longitudinal shift, anharmonicity and the rest of the zone, so they can't show that a crystal is stable. Against 15 or more crystals' measurements, r²SCAN's and HSE06's highest frequency was typically 2 or 3% off, more if soft. Our DFT code gives the force constants, or VASP the forces on displaced atoms, from which our own scripts take them. The scripts impose the crystal's symmetry and the acoustic sum rule, and find the modes."}, "notes": ["Our DFT code calculated the vibrations at Γ by perturbation theory in revPBE, for the relaxed crystal."], "structure": {"cell": {"a": 4.467}, "sites": [["Fe", "4a", 0.1141, 0.1141, 0.1141], ["Si", "4a", 0.4093, 0.4093, 0.4093]], "relaxed_in": "revPBE", "starting_structure": "a calculated one from the Materials Project"}, "values": {"lowest_optical_vibration_at_Γ_in_cm⁻¹": 207, "highest_vibration_at_Γ_without_the_longitudinal_shift_in_cm⁻¹": 458}, "notes_on_the_results": {"notes": ["Optical vibrations at Γ in cm⁻¹, each with the element that has the largest share of its kinetic energy: 207 (×2, 57% Fe), 229 (×3, 66% Fe), 236 (98% Fe), 296 (×3, 64% Fe), 335 (×3, 51% Si), 335 (×2, 57% Si), 355 (×3, 64% Si), 398 (98% Si), 458 (×3, 82% Si). In a polar crystal these are the transverse frequencies.", "Each element's frequency in cm⁻¹, if one of its atoms moved in every primitive cell, all in step, with the other atoms held, as a root mean square over sites and directions: Fe 272 and Si 341. The root mean square of all the frequencies at Γ, with the three acoustic ones as zero, is 309 cm⁻¹."]}, "run_times": {"this_calculation": ["Our DFT code, revPBE DFPT Γ-point phonons with their ground state (8 atoms, 432 k-points): 22 s on 16 vCPUs (AMD EPYC)."]}}